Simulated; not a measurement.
{"material": "amorphous B₅₉H₄₁ at 1.820 g/cm³", "family": "covalent amorphous films", "design": {"base": "B", "second": "H", "second_percent": 41, "third": null, "third_percent": 0, "fourth": null, "fourth_percent": 0, "packing": 96}, "nominal_atomic_percent": {"B": 59.0, "H": 41.0}, "method": "One cell of this glass, which learned potentials quenched from the melt and DFT then relaxed. One cell's values scatter about the glass's. Springs hindered gas molecules from forming while it was hot, and where there is Si they also hinder any O from bonding to C or H. The density is an input. So fast a quench leaves far more dangling bonds than a real film has, and the composition may really crystallise or unmix. VASP then calculated the cells in r²SCAN+rVV10 at one k-point, without spin. A cell counts as relaxed if no force is over 0.15 eV/Å. A learned potential proposes how the ions follow a strain or a field, and directions in which it slides are pinned. That can leave one cell's modulus a fifth too high. The moduli are Voigt's averages, an upper bound. Neighbours are counted within 0.4 Å of the sum of their covalent radii but not across four-membered rings, and their means are over the atoms other than hydrogen. The mean bond length averages each kind of bond's median, and leaves out bonds to hydrogen. The formation energy is from the elements' crystals and molecules, whose runs had their own cutoff and k-meshes, with no correction. The electrons' responses are plain r²SCAN's. The spectrum is of independent electrons on a finer mesh, with the empty bands raised by HSE06's shift. The index is at 633 nm, from ε∞ in a finite field, with that spectrum's dispersion. A defect's absorption can pull a cell's index below √ε∞.", "check_against_measurements": {"summary": "Against measurements on deposited films, at their measured densities, this method's mean error, and its root-mean-square error in a change, were: Young's modulus 15% high and 31% (9 cases, and 4 with no value); index 31% high and 76% (10 cases, and 7 with no value); dielectric constant κ 4% low and 23% (13 cases, and 1 with no value). Over amorphous materials of all sorts, they were 1% high and 2% for 50 bond lengths, and 1% high and 13% for 53 coordination numbers. The index did no better than predicting no change. No formation energy or thermal conductivity was compared.", "properties": {"Young's modulus": {"bar": "missed, with an error in a change of 31%, against a bar of 22% and 143% for predicting no change", "least_change_taken_as_resolved": "37%"}, "dielectric constant κ": {"bar": "missed, with an error in a change of 23%, against a bar of 15% and 40% for predicting no change", "least_change_taken_as_resolved": "27%"}, "mean bond length": {"bar": "missed, with an error in a change of 2.7% among films, against a bar of 2% and 22% for predicting no change", "least_change_taken_as_resolved": "4%"}, "mean coordination number": {"bar": "missed, with an error in a change of 13% (15% among films), against a bar of 10% and 69% for predicting no change", "least_change_taken_as_resolved": "17%"}}, "failed": {"refractive index": "an error in a change of 76%, against a bar of 3.5% and 18% for predicting no change"}}, "atoms_in_the_cell": {"B": 84, "H": 58}, "density_g_per_cm3": 1.82, "youngs_modulus_gpa": 167.658, "mean_coordination": 6.286, "mean_bond_length_angstrom": 1.769, "formation_energy_ev_per_atom": 0.064, "pressure_gpa": 12.771, "static_dielectric_constant": 7.507, "refractive_index": 2.785, "bulk_modulus_gpa": 109.169, "shear_modulus_gpa": 67.385, "electronic_dielectric_constant": 6.457, "hse06_gap_between_levels_at_gamma_ev": 1.359, "failures": [], "structure_from_the_learned_potential": {"cubic_cell_side_angstrom": 9.589, "positions_angstrom": {"B": [[3.082, 4.6, 6.782], [5.495, 1.547, 5.023], [9.393, 0.279, 0.083], [8.33, 3.654, 1.678], [4.989, 3.802, 2.17], [8.877, 4.9, 8.754], [8.932, 5.352, 2.006], [5.122, 6.53, 0.973], [5.359, 8.538, 5.994], [7.808, 6.465, 9.231], [6.388, 2.776, 8.996], [0.007, 3.397, 6.43], [1.241, 2.601, 5.403], [1.403, 8.081, 1.745], [0.756, 4.814, 3.592], [6.916, 9.183, 6.608], [7.445, 4.741, 2.675], [0.888, 7.189, 0.309], [6.751, 3.966, 0.909], [7.298, 9.406, 3.06], [3.934, 3.029, 0.979], [2.849, 3.106, 6.026], [8.2, 0.696, 4.273], [8.313, 9.337, 5.685], [3.385, 8.721, 1.134], [1.578, 3.604, 7.112], [4.565, 5.572, 2.261], [2.349, 4.312, 3.431], [8.38, 7.198, 1.184], [0.217, 4.781, 7.389], [1.951, 8.892, 7.853], [0.133, 5.819, 4.809], [0.153, 6.176, 6.46], [5.107, 0.483, 3.692], [0.761, 0.23, 1.575], [2.666, 2.94, 4.346], [3.385, 4.359, 9.517], [6.756, 6.987, 1.003], [7.327, 7.884, 5.421], [9.527, 4.387, 0.687], [0.836, 0.516, 8.305], [6.181, 5.443, 1.782], [4.562, 8.524, 4.357], [5.59, 0.622, 6.45], [1.723, 5.781, 7.055], [5.568, 2.696, 0.914], [6.693, 1.301, 3.884], [4.316, 4.606, 7.949], [6.31, 5.643, 0.03], [2.625, 0.816, 1.004], [4.926, 8.972, 9.51], [4.604, 3.113, 8.935], [4.364, 0.298, 5.322], [7.513, 6.453, 2.513], [9.33, 6.004, 0.381], [8.319, 3.476, 9.539], [5.832, 3.726, 7.704], [9.485, 8.416, 0.913], [7.166, 7.694, 3.627], [5.813, 7.417, 4.616], [1.204, 1.271, 0.174], [8.809, 4.831, 5.989], [3.547, 5.943, 0.814], [2.499, 0.591, 8.836], [3.218, 8.453, 8.995], [5.214, 8.23, 1.46], [2.327, 9.484, 2.311], [4.629, 7.701, 8.303], [5.752, 8.499, 3.091], [1.45, 6.762, 5.57], [1.119, 3.158, 3.662], [7.146, 1.157, 5.678], [8.464, 8.623, 4.155], [2.917, 5.955, 5.791], [1.885, 7.394, 8.592], [3.456, 4.466, 1.698], [5.854, 5.394, 7.879], [2.533, 7.243, 0.585], [7.122, 4.419, 8.703], [2.074, 5.816, 4.234], [4.669, 6.097, 8.916], [0.369, 8.429, 8.682], [9.447, 3.771, 4.719], [3.426, 4.448, 4.978]], "H": [[3.526, 8.033, 4.103], [8.556, 2.641, 2.217], [3.512, 2.26, 6.478], [8.292, 0.691, 0.017], [2.213, 8.927, 6.712], [0.826, 2.409, 2.819], [5.221, 1.036, 7.474], [7.635, 4.904, 5.981], [3.191, 1.25, 8.182], [7.218, 9.028, 7.741], [9.08, 1.383, 3.944], [5.976, 3.261, 6.641], [5.225, 3.369, 3.229], [0.259, 0.732, 2.515], [1.154, 2.428, 0.313], [4.073, 8.085, 2.076], [5.155, 0.488, 9.218], [3.283, 2.077, 3.858], [2.463, 0.072, 3.457], [1.486, 7.918, 5.37], [4.417, 6.103, 3.283], [0.458, 5.55, 2.586], [8.619, 2.433, 9.116], [1.684, 2.939, 8.073], [1.028, 1.441, 5.494], [7.715, 7.148, 8.284], [9.154, 7.083, 6.865], [3.78, 6.723, 5.884], [8.999, 6.499, 4.21], [8.464, 3.302, 4.291], [7.513, 0.061, 1.928], [2.287, 4.347, 2.13], [7.565, 6.922, 6.037], [7.561, 2.091, 6.253], [6.839, 2.265, 3.238], [9.297, 9.343, 6.314], [2.211, 6.268, 8.114], [1.179, 7.554, 2.766], [9.543, 8.298, 3.843], [4.711, 7.862, 6.984], [0.365, 1.086, 7.407], [4.502, 0.974, 2.817], [7.12, 4.302, 3.712], [5.74, 8.244, 8.682], [3.243, 0.487, 5.605], [4.121, 2.205, 8.382], [5.544, 6.284, 4.783], [5.194, 2.675, 5.053], [2.441, 6.626, 3.467], [6.79, 1.709, 8.724], [1.025, 3.99, 0.776], [4.575, 4.557, 4.743], [5.835, 1.616, 1.301], [8.932, 2.565, 6.911], [6.229, 6.083, 7.009], [9.1, 8.096, 7.976], [3.254, 1.991, 1.367], [2.273, 4.278, 9.172]]}}, "structure_relaxed_by_dft": {"cubic_cell_side_angstrom": 9.589, "positions_angstrom": {"B": [[3.069, 4.597, 6.758], [5.433, 1.564, 4.984], [9.421, 0.262, 0.104], [8.327, 3.618, 1.707], [4.976, 3.855, 2.205], [8.906, 4.856, 8.76], [8.903, 5.339, 2.02], [5.125, 6.508, 1.016], [5.312, 8.628, 6.05], [7.84, 6.371, 9.183], [6.447, 2.797, 9.075], [9.575, 3.391, 6.431], [1.22, 2.584, 5.397], [1.161, 7.924, 1.811], [0.728, 4.808, 3.589], [6.905, 9.224, 6.62], [7.418, 4.694, 2.681], [0.904, 7.138, 0.32], [6.736, 3.949, 0.989], [7.46, 9.348, 3.033], [3.908, 3.057, 0.988], [2.848, 3.104, 6.01], [8.164, 0.741, 4.241], [8.305, 9.429, 5.701], [3.721, 8.678, 0.871], [1.57, 3.583, 7.096], [4.514, 5.594, 2.324], [2.316, 4.311, 3.432], [8.395, 7.124, 1.224], [0.24, 4.763, 7.388], [1.897, 8.889, 7.796], [0.101, 5.809, 4.806], [0.153, 6.173, 6.444], [4.878, 0.515, 3.772], [0.946, 0.128, 1.619], [2.617, 2.92, 4.337], [3.354, 4.52, 9.523], [6.714, 7.086, 1.0], [7.483, 7.921, 5.44], [9.527, 4.329, 0.697], [0.779, 0.563, 8.314], [6.105, 5.408, 1.852], [4.56, 8.527, 4.477], [5.578, 0.694, 6.455], [1.719, 5.749, 7.018], [5.517, 2.691, 0.943], [6.564, 1.143, 3.751], [4.281, 4.591, 7.957], [6.264, 5.655, 0.062], [2.652, 0.605, 0.876], [4.98, 8.982, 9.301], [4.609, 3.127, 8.962], [4.264, 0.348, 5.392], [7.449, 6.458, 2.55], [9.349, 5.973, 0.373], [8.299, 3.446, 9.537], [5.782, 3.735, 7.743], [9.405, 8.423, 0.941], [7.224, 7.709, 3.686], [5.896, 7.501, 4.762], [1.286, 1.259, 0.179], [8.788, 4.828, 5.99], [3.511, 6.032, 0.928], [2.466, 0.669, 8.659], [3.243, 8.58, 8.838], [5.431, 8.194, 1.253], [2.556, 8.935, 2.035], [4.547, 7.705, 8.16], [5.844, 8.712, 3.287], [1.445, 6.761, 5.532], [1.074, 3.151, 3.656], [7.089, 1.208, 5.618], [8.564, 8.677, 4.201], [2.912, 5.974, 5.78], [1.802, 7.463, 8.624], [3.386, 4.482, 1.708], [5.796, 5.424, 7.913], [2.53, 7.382, 0.81], [7.125, 4.508, 8.73], [2.078, 5.812, 4.208], [4.551, 6.086, 8.931], [0.313, 8.483, 8.676], [9.412, 3.791, 4.719], [3.393, 4.454, 4.952]], "H": [[3.604, 7.89, 4.254], [8.54, 2.612, 2.278], [3.573, 2.315, 6.474], [8.327, 0.719, 0.089], [2.098, 8.864, 6.646], [0.798, 2.451, 2.759], [5.26, 1.186, 7.462], [7.604, 4.89, 6.019], [3.106, 1.336, 7.956], [7.173, 9.048, 7.769], [8.975, 1.501, 3.892], [5.97, 3.214, 6.712], [5.149, 3.357, 3.248], [0.599, 0.675, 2.597], [1.227, 2.401, 0.406], [4.968, 8.277, 2.411], [5.308, 0.484, 9.055], [3.217, 2.047, 3.848], [2.764, 8.993, 3.182], [1.499, 7.911, 5.291], [4.403, 6.148, 3.341], [0.447, 5.554, 2.568], [8.641, 2.417, 9.109], [1.73, 2.965, 8.083], [1.018, 1.417, 5.481], [7.73, 7.098, 8.27], [9.224, 7.103, 6.881], [3.792, 6.726, 5.868], [8.989, 6.491, 4.186], [8.441, 3.317, 4.268], [7.706, 9.574, 1.905], [2.206, 4.367, 2.116], [7.706, 6.964, 6.058], [7.467, 2.208, 6.097], [6.645, 2.053, 2.997], [9.269, 9.49, 6.357], [2.134, 6.326, 8.104], [0.887, 7.361, 2.794], [0.084, 8.415, 3.963], [4.706, 7.759, 6.884], [0.297, 1.2, 7.471], [4.262, 0.919, 2.857], [7.043, 4.277, 3.714], [5.708, 8.144, 8.586], [3.143, 0.543, 5.679], [4.091, 2.205, 8.475], [5.6, 6.36, 4.891], [5.179, 2.711, 4.98], [2.445, 6.614, 3.432], [6.824, 1.718, 8.791], [1.027, 3.942, 0.831], [4.542, 4.561, 4.696], [5.686, 1.569, 1.276], [8.92, 2.558, 6.93], [6.208, 6.133, 7.07], [9.023, 8.16, 7.997], [3.265, 1.973, 1.298], [2.25, 4.46, 9.15]]}}, "run_times": ["melt and quenches on learned NEPs in LAMMPS, and an anneal on PET-MAD-S 1.6, 6 runs (138 to 142 atoms): 9,037 to 9,477 s each on 4 vCPUs (AMD EPYC).", "r²SCAN+rVV10 relaxation in VASP, 4 runs (138 to 142 atoms): 722 to 1,179 s each on 16 vCPUs (AMD EPYC).", "r²SCAN response to a field in VASP, 3 runs (142 atoms): 566 to 914 s each on 16 vCPUs (AMD EPYC, Intel Xeon).", "r²SCAN+rVV10 force constants in VASP, 3 runs (142 atoms): 523 to 759 s each on 16 vCPUs (AMD EPYC).", "r²SCAN+rVV10 elastic constants in VASP, 4 runs (138 to 142 atoms): 849 to 989 s each on 16 vCPUs (AMD EPYC, Intel Xeon).", "HSE06 levels in VASP, 3 runs (142 atoms): 39 to 72 s each on 16 vCPUs (AMD EPYC, Intel Xeon).", "r²SCAN optical spectrum in VASP, 3 runs (142 atoms): 209 to 322 s each on 16 vCPUs (AMD EPYC)."]}